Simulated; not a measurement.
{"formula": "MgSO4·H2O", "space_group": "C2/c", "property": "point defect", "of": {"defect": "F on O's site", "site": ["O", "4e", 0, 0.8812, 0.25]}, "method": {"name": "r²SCAN supercell at one k-point, searched from several starting structures in PBEsol, corrected for its size, and set against HSE06's band edges", "program": "VASP 6.6.1, with our DFT code for the band edges and the permittivity, and pydefect 0.10.1 for the correction"}, "notes": ["The remaining notes are on the crystal's structure and ground state.", "The gap in r²SCAN is typically 20 to 30% too narrow, by our tests."], "caution": "Some of these results are doubtful; see the notes after them.", "values": {"host_band_gap_eV": 7.67, "stable_charges": [1, -1], "transition_levels": [{"charges": "+1/-1", "above_valence_band_eV": 3.88, "below_conduction_band_eV": 3.79}], "formation_energy_with_fermi_level_at_valence_band_top_eV": {"+1": -1.96, "-1": 5.8}, "formation_energy_with_fermi_level_in_mid_gap_eV": 1.88, "growth_for_these_energies": {"favours_the_defect": "most", "chemical_potentials_from_elements_at_0_K_eV": {"F": -2.84, "O": -1.78}, "in_equilibrium_with": ["H₂ gas at 1000 K and 1 bar", "elemental S", "solid MgF₂ from the Materials Project", "solid Mg(HSO₄)₂·H₂O from the Materials Project"]}}, "structure": {"cell": {"a": 6.783, "b": 7.775, "c": 7.507, "beta": 116.09}, "sites": [["Mg", "4c", 0.25, 0.25, 0], ["H", "8f", 0.0875, 0.0439, 0.7057], ["S", "4e", 0, 0.4113, 0.25], ["O", "4e", 0, 0.8812, 0.25], ["O", "8f", 0.0259, 0.3037, 0.1013], ["O", "8f", 0.1972, 0.477, 0.8466]], "relaxed_in": "r²SCAN", "starting_structure": "a measured one from the Crystallography Open Database"}, "ground_state": {"method": "r²SCAN", "program": "our DFT code", "energy_above_hull_meV_per_atom": 0, "magnetic_order": "none"}, "notes_on_the_results": {"notes": ["Charges from +1 to −1 were calculated, in a supercell of 90 atoms whose images lie 10.3 Å apart. There, at one mean-value k-point, away from Γ, VASP relaxed 13 defect structures with PBEsol, and then, with r²SCAN, the best at each charge that the defect held. A relaxation stops, often at its first step in the second functional, once it is predicted to gain under 4 meV more in the first or 8 meV in the second, and that gain is counted. One that runs out of steps may have up to 50 meV left. The size correction (after Kumagai and Oba) uses a static permittivity of 4.5 to 7.8 by axis. Of three sites it is on the one that is lowest at a charge of +1, by 0.53 and 0.54 eV in PBEsol. Its other charges were started only there, and on another site its levels may differ.", "Aligned by the mean electrostatic potential, HSE06's valence-band top lies 0.86 eV below r²SCAN's, and its conduction-band bottom 0.39 eV above r²SCAN's, whose gap is 6.43 eV with the supercell's settings. Unless it is said below, a deep level stays put while those edges move, so its depth changes by that edge's shift.", "The level (+1/−1) takes more than one electron at once (negative U), and there the charge 0 lies 1.28 eV higher.", "At a charge of +1, it has 2 H at 1.59 to 1.63 Å and 2 Mg at 2.09 Å, where O had 2 H at 0.99 Å and 2 Mg at 2.15 Å. At a charge of −1, it has 2 Mg at 1.86 Å and 1 H at 1.99 Å, where O had 2 H at 0.99 Å (of which 1 H is now 2.52 Å away), and lies 0.5 Å off the site, and one H atom has moved 1.9 Å off its site.", "With the Fermi level at the valence-band top, the formation energy is 3.20 eV at a charge of 0. By these runs that charge is never stable.", "F₂, H₂ and O₂ are taken as no richer than at 1000 K and 1 bar, and all else is at 0 K. With the Fermi level less than 1.96 eV above the valence-band top, or less than 1.87 eV below the conduction-band bottom, its energy is below zero, so it would form until it had pushed the Fermi level back.", "Only the nearest neighbours are listed, so longer bonds may be left out. HSE06 often makes so wide a gap too narrow, by a few tenths of an eV or, in the widest, by over 2 eV, so levels may lie further from one edge or both than is given, and one just inside the true gap may be missed. The edges' error also passes into the formation energies of charged states, and of those with a shallow or localised carrier."], "on_the_method": {"known_error": "Twenty donors' levels were 0.15 eV from measured ones on average, but the seven deeper than 0.1 eV were 0.4 off and the worst 1.4; formation energies were 0.5 eV off for Schottky and Frenkel pairs, nearly all in halides, and a like calculation of neutral oxygen vacancies was 0.8 eV off."}}, "run_times": {"this_property": ["Our DFT code, r²SCAN single point (18 atoms, 63 k-points): 14 s on 4 vCPUs (Intel Xeon).", "Our DFT code, HSE06 single point (18 atoms, 30 k-points): 28 s on 16 vCPUs (Intel Xeon).", "Our DFT code, r²SCAN single point with band energies (18 atoms, 135 k-points, bands at 4 k-points): 21 s on 4 vCPUs (Intel Xeon).", "Our DFT code, r²SCAN DFPT Γ-point phonons, permittivity and Born charges with their ground state (18 atoms, 63 k-points, further k-points of its own for the field's response): 24 s on 16 vCPUs (AMD EPYC).", "pydefect, finite-size charge corrections, 12 runs: 2 to 4 s each on 4 vCPUs, summing to 30 s.", "Its runs, timed or not, include those on the perfect crystal, and any on an element, but not those behind its hull of competing phases."]}}